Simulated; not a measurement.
{"formula": "La2Mg4IrAu", "space_group": "Amm2", "property": "optical response and colour of a metal", "method": {"name": "r²SCAN", "program": "dft", "known_error": "In our tests on 21 metals, its reflectance near 633 nm missed the measured one by 4 percentage points in the median, but by 19 to 28 in copper, TiN and AuAl₂, and in an earlier test by 38 in VN."}, "notes": ["The spectrum is that of independent particles, without local fields or spin–orbit coupling. The free electrons' damping isn't calculated, but taken as 0.1 eV. The transitions between bands are smeared by 0.1 eV, and their lifetimes, which would smooth peaks and dips, are left out.", "A reflectance is a flat surface's at normal incidence, and the colour is that of its mirror reflection in daylight. They and ε are means over polarisations. The film is free-standing and has that mean ε, and the sunlight is AM1.5G. The sphere is far smaller than the wavelength, and a value for a range is a mean over photon energy.", "r²SCAN misplaces the f levels of La, so the transitions from or to them are unreliable.", "The lowest plasmon is taken as the first energy at which ε₁ rises through zero with an ε₂ under 2, or under 5 if that zero is sharp. The strongest peak of energy loss can lie far higher. Over 8 eV ε₁ often grazes zero, so the plasmon can be many eV wide, and another zero could have counted. Its energy hasn't been tested against measurement."], "values": {"unscreened_plasma_energy_of_free_electrons_eV": 2.91, "least_unscreened_plasma_energy_over_polarisations_eV": 1.93, "polarisation_of_plasmon_and_onset": "along b", "lowest_plasmon_eV": 11.42, "interband_onset_eV": null, "reflectance_percent": {"450 nm": 57, "550 nm": 57, "633 nm": 58, "650 nm": 57}, "permittivity_at_633_nm": {"ε1": -2.9, "ε2": 22}, "interband_ε2": {"0.5 eV": 64, "0.75 eV": 43, "1 eV": 30, "1.25 eV": 25, "1.5 eV": 23, "2 eV": 21, "3 eV": 11, "5 eV": 4.9}, "plasmonic_quality_−ε1/ε2_at_633_nm": 0.13, "colour_CIELAB": {"L*": 80, "a*": 1, "b*": 0, "C*": 1}, "sunlight_absorbed_by_an_opaque_piece_percent": 41, "daylight_through_a_10_nm_film_percent": 25, "width_of_hyperbolic_range_eV": 0.0, "absorption_of_a_small_sphere_in_water_um2_per_um3": {"400 to 700 nm": 18, "700 to 1350 nm": 5.7}, "mean_interband_ε2_from_800_to_2500_nm": 34}, "structure": {"cell": {"a": 8.351, "b": 4.359, "c": 10.451}, "sites": [["La", "2a", 0, 0, 0], ["La", "2b", 0.5, 0, 0.1192], ["Mg", "4c", 0.188, 0, 0.7158], ["Mg", "4c", 0.2963, 0, 0.4039], ["Ir", "2a", 0, 0, 0.2801], ["Au", "2b", 0.5, 0, 0.8314]], "relaxed_in": "r²SCAN", "starting_structure": "a calculated one from the Open Quantum Materials Database"}, "ground_state": {"method": "r²SCAN", "program": "dft", "energy_above_hull_meV_per_atom": 1, "magnetic_order": "none"}, "notes_on_the_results": {"notes": ["The free electrons' plasma energy is 2.91 eV (2.5 along a, 4.0 along b and 1.9 along c). The plasmon is given for light polarised along b, where the crystal conducts best. With the transitions between bands, the lowest plasmon lies at 11.42 eV, where that polarisation's ε₁ rises through zero and ε₂, with the free electrons' part, is 0.78.", "For light polarised along b, the ε₂ of the transitions between bands is already over 1 at 0.3 eV, the lowest energy that is looked at, so no onset is given. A clear window, in which it stays under 1 just above the plasmon, is looked for only where the plasmon lies under 5 eV.", "At 633 nm, depending on the polarisation, it reflects 56% along a, 60% along b and 58% along c, a contrast of 4 points.", "The absorption of a small sphere of it in water has no strong, clear peak between 0.5 and 5 eV, but rises to 91 μm² per μm³ by 5 eV. The sphere's plasmon needs ε₁ near −3.5 and a small ε₂.", "From 0.89 eV to 1.91 eV, ε₁ is negative for one polarisation and positive for another. But to count as hyperbolic it has to be larger in size than ε₂ in both, and no such range is 0.05 eV wide. Within that stretch it comes nearest at 1.28 eV, where ε is −4.5 + 25i along a, −6.9 + 22i along b and 7.2 + 27i along c."]}, "run_times": {"this_property": ["r²SCAN single point with independent-particle optics (8 atoms, 400 k-points, 200-point k-mesh for the optics, 134 bands, k·p interpolation between the k-points): 2.2 min on 4 vCPUs (AMD EPYC)."]}}